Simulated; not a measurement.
{"formula": "Ca3Pd4Ga7", "space_group": "C2/m", "property": "orbital make-up of the electronic states", "method": {"name": "r²SCAN, with Löwdin's projections of the states", "program": "our DFT code", "known_error": "In our tests on 61 crystals, our DFT code and VASP agreed within 0.05 eV on a centre and 1 point on a share nine times in ten, but another choice of orbitals often changes a share by 10 to 60% of itself, and typically moves a centre by 0.1 eV, or by 0.3 for an early metal's d and 0.7 for a metal's p."}, "notes": ["Our DFT code projects the states on free atoms' orbitals, made orthogonal by Löwdin's method, and our own script averages over energy, so counts and shares are approximate.", "A shell's centre is the mean energy of the middle 80% of its filled states, over all its element's atoms, and its marks are the means around their 10% and 90% points. Its count includes its share of the bonds, so a formally empty shell has one too.", "Energies are from the Fermi level, and states are counted down to −12 eV, or −17 for Ga 4s and Ga 4p. A shell may have gaps between its marks, so its centre is a mean and needn't be a level. Weight in a distant band can pull a mark far out, and the centre too.", "Densities of states are of both spins, and are converged to about 5%, except beside narrow peaks and in dips. Those at the Fermi level are averaged over about 0.1 eV, so beside a steep edge they take in its tail.", "The rest of the states lies in shells that aren't named, such as most elements' outer s, or in no orbital, as between the atoms. Most metals' empty p shells aren't projected on, so their neighbours' counts and shares take in part of that weight.", "The empty d shell of Ca is projected on for the shares, and not for the counts.", "The d shell of Ca is wide enough to take in part of the neighbours' states, so its weight at the Fermi level can be too high."], "values": {"filled_shells": {"Pd 4d": {"electrons_per_atom": 9.4, "centre_eV": -3.44, "lower_mark_eV": -4.7, "upper_mark_eV": -2.1}, "Ga 4s": {"electrons_per_atom": 1.2, "centre_eV": -6.38, "lower_mark_eV": -9.2, "upper_mark_eV": -1.6}, "Ga 4p": {"electrons_per_atom": 2.3, "centre_eV": -3.05, "lower_mark_eV": -7.2, "upper_mark_eV": -0.5}}, "states_at_the_fermi_level_per_eV_per_atom": 0.34, "mean_states_per_eV_per_atom_in_ranges_from_the_fermi_level": {"−1.5 to 0 eV": 0.41, "−0.3 to 0 eV": 0.39, "0 to 0.3 eV": 0.35, "0 to 1.5 eV": 0.35}, "shares_at_the_fermi_level_percent": {"Ga 4p": 54, "Ca 3d": 17, "Pd 4d": 15, "Ga 4s": 7, "the rest": 7}, "states_at_the_fermi_level_per_eV_per_atom_of_its_element": {"Ca 3d": 0.28, "Pd 4d": 0.18, "Ga 4s": 0.049, "Ga 4p": 0.37}}, "structure": {"cell": {"a": 15.61, "b": 4.33, "c": 9.206, "beta": 123.69}, "sites": [["Ca", "2a", 0, 0, 0], ["Ca", "4i", 0.3039, 0, 0.3012], ["Pd", "4i", 0.1221, 0, 0.8438], ["Pd", "4i", 0.3377, 0, 0.7042], ["Ga", "2c", 0, 0, 0.5], ["Ga", "4i", 0.1452, 0, 0.4231], ["Ga", "4i", 0.322, 0, 0.9709], ["Ga", "4i", 0.4983, 0, 0.2883]], "relaxed_in": "r²SCAN", "starting_structure": "a calculated one from the Alexandria database"}, "ground_state": {"method": "r²SCAN", "program": "our DFT code", "energy_above_hull_meV_per_atom": 34, "magnetic_order": "none"}, "notes_on_the_results": {"notes": ["Within 1.5 eV of the Fermi level the density of states, per eV and atom and averaged over about 0.1 eV, is highest (0.44) at −0.75 eV. Within 1.5 eV of the Fermi level it is lowest (0.29) at +1.25 eV."]}, "run_times": {"this_property": ["Our DFT code, r²SCAN single point with density of states, 2 runs (14 atoms, 9×9×9 k-mesh, 17×17×17 k-mesh for the density of states): 2.6 to 2.7 min each on 16 vCPUs (AMD EPYC).", "Of these, the runs added for the analysis of the shells (methods run: r²SCAN) used 42 vCPU-minutes.", "Of these, the runs added for the analysis of the Fermi level (methods run: r²SCAN) used 43 vCPU-minutes.", "A calculation may also rest on runs that weren't added for it."]}}